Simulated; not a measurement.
{"formula": "Ba3Ga4O9", "space_group": "P-1", "property": "surface energy and band edges", "of": {"face": "(0 1 0)", "terminations": ["O, with 2 Ga at 0.49 Å beneath it as cut", "Ba, with O at 0.22 Å beneath it as cut"]}, "method": {"name": "r²SCAN on a slab, with HSE06 for the band edges that are marked so", "program": "dft", "known_error": "In our tests on ten faces, ionisation energies were on average 0.4 eV off in HSE06 and 0.8 in r²SCAN, and up to 1.1 and 1.7 too low (MgO), and seven faces' affinities 0.3 and 0.4 eV off on average, and up to 0.9 and 1.2; the surface energy is untested."}, "notes": ["The band edges are the crystal's own, and leave out the face's states in the gap, which either side may hold.", "The cut breaks 10.4 Ba–O (2.63 to 3.03 Å) and 3.0 Ga–O (1.84 to 1.87 Å) bonds per nm², for the two new faces together.", "The slab's two sides differ, so its energy and stress are their means, and any pair of numbers is in the order of the terminations.", "The slab is bare and stoichiometric. A learned potential (PET-OMat) chose its cut and starting positions, from which r²SCAN relaxed it, with its middle held. A reconstruction may have been missed.", "The remaining notes are on the crystal's structure and ground state.", "The gap in r²SCAN is typically 20 to 30% too narrow, by our tests."], "caution": "Some of these results are doubtful; see the notes after them.", "values": {"mean_surface_energy_J_per_m2": 0.9, "ionisation_energy_eV": [6.05, 4.46], "electron_affinity_eV": [2.43, 0.85], "ionisation_energy_hse06_eV": [6.79, 5.2], "electron_affinity_hse06_eV": [2.11, 0.52], "filled_surface_states_above_valence_top_eV": 0.32, "mean_tensile_surface_stress_averaged_over_directions_N_per_m": -0.1, "outer_atoms_move_out_from_slab_middle_A": [{"O": 0.03}, {"Ba": -0.2}]}, "structure": {"cell": {"a": 7.036, "b": 8.292, "c": 9.959, "alpha": 85.29, "beta": 73.96, "gamma": 73.74}, "sites": [["Ba", "2i", 0.053, 0.0558, 0.1884], ["Ba", "2i", 0.1789, 0.5629, 0.1584], ["Ba", "2i", 0.2962, 0.2181, 0.4654], ["Ga", "2i", 0.2592, 0.7321, 0.433], ["Ga", "2i", 0.3325, 0.5581, 0.7288], ["Ga", "2i", 0.407, 0.1803, 0.8032], ["Ga", "2i", 0.4356, 0.8171, 0.9127], ["O", "2i", 0.0348, 0.7996, 0.3651], ["O", "2i", 0.1925, 0.7173, 0.6246], ["O", "2i", 0.2211, 0.3786, 0.7754], ["O", "2i", 0.2638, 0.0286, 0.8887], ["O", "2i", 0.2846, 0.6718, 0.8927], ["O", "2i", 0.3048, 0.235, 0.1973], ["O", "2i", 0.3912, 0.5146, 0.361], ["O", "2i", 0.4122, 0.7927, 0.1027], ["O", "2i", 0.428, 0.8799, 0.3788]], "relaxed_in": "r²SCAN", "starting_structure": "a calculated one from the Materials Project", "slab": {"atoms": 96, "thickness_A": 23.9, "surface_cell": {"a": 7.04, "b": 9.96, "gamma": 106.0}}}, "ground_state": {"method": "r²SCAN", "program": "dft", "energy_above_hull_meV_per_atom": 0, "magnetic_order": "none"}, "notes_on_the_results": {"notes": ["Relaxing moves O atoms by up to 1.2 Å, so the values are of a face that has rearranged, and may no longer end as it was cut."]}, "run_times": {"this_property": ["The learned potential PET-OMat, first guess at the structure, which DFT may not use (32 atoms): 9 s on 4 vCPUs (AMD EPYC).", "The learned potential PET-OMat, screening and relaxations of candidate slabs, 3 runs (at most 128 atoms): from 1.9 min (1 face) to 18 min (16 faces) on 16 vCPUs, summing to 25 min.", "r²SCAN relaxation in a fixed cell (64 atoms, 4 k-points, cell with vacuum, 5 steps): 60 s on 16 vCPUs (AMD EPYC).", "r²SCAN relaxation in a fixed cell (64 atoms, 6 k-points, cell with vacuum, 7 steps): 4 s on one H100 GPU.", "r²SCAN single point, 2 runs: 13 s (32 atoms, 36 k-points) and 28 s (64 atoms, 9 k-points, cell with vacuum) on 16 vCPUs.", "r²SCAN single point, 2 runs (32 atoms): 16 s (3×3×3 k-mesh) and 54 s (36 k-points) on 4 vCPUs.", "r²SCAN single point (64 atoms, 9 k-points, cell with vacuum): 4 s on one H100 GPU.", "r²SCAN relaxation in a fixed cell, 4 runs (cell with vacuum): from 44 s (64 atoms, 6 k-points, 7 steps) to 2.2 min (96 atoms, 6 k-points, 7 steps) on 16 vCPUs (AMD EPYC), summing to 4.7 min.", "r²SCAN single point, 8 runs (cell with vacuum): from 14 s (64 atoms, 4 k-points) to 73 s (96 atoms, 9 k-points) on 16 vCPUs (AMD EPYC), summing to 5.4 min.", "r²SCAN single point with band energies, 4 runs: from 7 s (32 atoms, 18 k-points, bands at 1 k-point) to 2.6 min (96 atoms, 9 k-points, bands at 17 k-points, cell with vacuum) on 16 vCPUs (AMD EPYC), summing to 6.4 min.", "r²SCAN single point with band energies (32 atoms, 12 k-points, bands at 1 k-point): 14 s on 4 vCPUs (AMD EPYC).", "HSE06 single point with band energies (32 atoms, 12 k-points, bands at 1 k-point): 28 s on 16 vCPUs (AMD EPYC).", "HSE06 single point, 3 runs (64 atoms, 4 k-points, cell with vacuum): 71 s to 1.8 min each on 16 vCPUs (AMD EPYC), summing to 4.5 min.", "Together these used 13 vCPU-hours and 8 s of an H100.", "These runs were for 3 cuts of its faces together."]}}